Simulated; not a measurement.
{"formula": "FeCoSi2", "space_group": "Cm", "property": "magnetic moments under pressure", "method": {"name": "r²SCAN, from cells of slightly less and more volume with the shape and atoms relaxed, at 0 K", "program": "dft", "known_error": "In our tests of r²SCAN on three strongly magnetic metals, the net moment's fall with pressure was within 12% of the measured one in two of them, but three times too small in YFe₂, and in 29 crystals whose d ln m/d ln V was 1 or more, another meta-GGA found no magnetic order in half, and typically differed by a factor of two in the rest."}, "notes": ["The remaining notes are on the crystal's structure and ground state.", "r²SCAN puts the magnetic metals Cr, Fe and Co too low in energy beside many of their compounds, so one that has been made can seem unstable, most of all where that element is among its competing phases.", "r²SCAN can give a metal moments that are too large, or that the real one lacks, and can choose the wrong order."], "structure": {"cell": {"a": 8.264, "b": 2.699, "c": 3.936, "beta": 105.35}, "sites": [["Fe", "2a", 0, 0, 0], ["Co", "2a", 0.2339, 0, 0.6085], ["Si", "2a", 0.4937, 0, 0.4899], ["Si", "2a", 0.7382, 0, 0.1138]], "relaxed_in": "r²SCAN", "starting_structure": "a calculated one from the Alexandria database"}, "values": {"log_moment_slope_with_log_volume": 3.6, "hydrostatic_bulk_modulus_GPa": 232}, "ground_state": {"method": "r²SCAN", "program": "dft", "energy_above_hull_meV_per_atom": 103, "magnetic_order": "antiferromagnetic"}, "notes_on_the_results": {"notes": ["With 2% less and more volume (steps of 0.02 in ln V), and the shape and atoms relaxed, in the same magnetic order, the pressure changes by +4.88 and −4.41 GPa, which is a bulk modulus of 232 GPa. Each 1% of volume changes a by 0.26%, b by 0.41% and c by 0.31%, and the angles too.", "The integral of the spin density's size, which is 0.33 μB per atom, changes by −6.75% when squeezed and by +7.67% when stretched, so d ln m/d ln V is 3.60.", "The remaining notes are on the crystal's structure and ground state.", "The crystal lies 103 meV per atom above another structure of this formula, one from the Materials Project in space group P2_1."]}, "run_times": {"this_property": ["r²SCAN relaxation in a fixed cell, 7 runs (8 atoms, 1,152 k-points, spin-polarised): from 21 s (2 steps) to 60 s (4 steps) on 16 vCPUs, summing to 5.3 min."]}}